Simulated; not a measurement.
{"formula": "CoFeSbO6", "space_group": "P-31c", "property": "effective masses", "method": {"name": "r²SCAN+U without spin–orbit coupling or phonons, as the bare bands' conductivity masses, averaged over each edge's carriers at 300 K", "program": "The DFT code and BoltzTraP2 26.3.1", "known_error": "We have no test on magnets, whose masses depend strongly on the functional and the U."}, "notes": ["A carrier's mass is the harmonic mean over directions.", "The distance to the next band is the least at one k-point, among the states within 0.1 eV of the edge.", "A density-of-states mass is that of one band with both spins which would hold as many carriers.", "The moments are held in their order, which a real crystal may have lost at 300 K. Another order, even of nearly the same energy, can halve or double a heavy mass.", "These masses can depend strongly on the U, and with the same U two codes differed by a quarter in one of our tests. Real carriers in such a crystal may hop as small polarons, which are left out.", "The remaining notes are on the crystal's structure and ground state.", "In our tests on oxides, the gap in r²SCAN with a U missed measured ones by 0.5 eV on average, and was about as often too wide as too narrow.", "r²SCAN+U can choose the wrong magnetic order, or give one to a crystal that really has none."], "caution": "Some of these results are doubtful; see the notes after them.", "structure": {"cell": {"a": 4.953, "c": 8.68}, "sites": [["Co", "2c", "1/3", "2/3", 0.25], ["Fe", "2b", 0, 0, 0], ["Sb", "2d", "2/3", "1/3", 0.25], ["O", "12i", 0.0165, 0.3528, 0.1306]], "relaxed_in": "r²SCAN+U (U = 2.3 eV on Co and 2.5 eV on Fe)", "starting_structure": "a calculated one from the Alexandria database"}, "values": {"electron_mass_mₑ": 1.2, "electron_masses_by_direction_mₑ": {"in the ab plane": 0.99, "along c": 2.5}, "electron_density_of_states_mass_mₑ": 0.75, "effective_density_of_conduction_states_at_300_K_per_cm3": 1.6e+19, "conduction_bottom_at": "Γ", "distance_to_the_next_conduction_band_of_its_spin_eV": 0.06, "distance_to_the_conduction_bottom_of_the_other_spin_eV": 0.7, "hole_mass_mₑ": 2.4, "hole_masses_by_direction_mₑ": {"in the ab plane": 3.4, "along c": 1.5}, "hole_density_of_states_mass_mₑ": 3.5, "effective_density_of_valence_states_at_300_K_per_cm3": 1.7e+20, "valence_top_at": "M", "distance_to_the_next_valence_band_of_its_spin_eV": 0.0, "distance_to_the_valence_top_of_the_other_spin_eV": 0.22}, "ground_state": {"method": "r²SCAN+U", "program": "dft", "energy_above_hull_meV_per_atom": 117, "magnetic_order": "ferromagnetic"}, "notes_on_the_results": {"notes": ["HSE06 puts the valence top at Γ, so the holes' masses may differ from these.", "The gap of these bands, 0.90 eV, is well under HSE06's, 1.94, but HSE06 can overstate the gaps of such compounds, so either may be the nearer."]}, "run_times": {"this_property": ["r²SCAN+U single point with band energies, 5 runs (18 atoms, 320 k-points, spin-polarised): from 15 s (bands at 50 k-points) to 38 s (bands at 320 k-points) on 16 vCPUs (AMD EPYC), summing to 2.5 min.", "BoltzTraP2, band interpolation and Boltzmann transport (18 atoms, 11 bands, 536 irreducible k-points): 10 s on 4 vCPUs (AMD EPYC).", "Together these used 40 vCPU-minutes."]}}